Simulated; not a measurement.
{"formula": "SnGeS3", "space_group": "P2_1/c", "property": "point defect", "of": {"defect": "Sb on Sn's site"}, "method": {"name": "HSE06 supercell at one k-point, with the atoms held where r²SCAN+rVV10 left them after a search in PBEsol, and corrected for its size", "program": "VASP 6.6.1, with our DFT code for the band gap and the permittivities, and pydefect 0.10.1 for the correction"}, "notes": ["Charges from +1 to −3 were calculated, in a supercell of 60 atoms whose images lie 10.1 Å apart. There, at one mean-value k-point, away from Γ, VASP relaxed 19 defect structures with PBEsol, and then, with r²SCAN+rVV10, the best at each charge that the defect held. A relaxation stops, often at its first step in the second functional, once it is predicted to gain under 4 meV more in the first or 8 meV in the second, and that gain is counted. One that runs out of steps may have up to 50 meV left. The size correction (after Kumagai and Oba) uses a static permittivity of 9 to 57 by axis.", "VASP then ran HSE06 on six of the defect's structures and on the perfect cell, with the atoms held. Those are the states that were stable in r²SCAN or might become so, and the hybrid hasn't tested any other charge. The valence-band top is the perfect cell's highest level, moved by r²SCAN's step from its k-point to the true top, and the gap of 2.2 eV is HSE06's by our DFT code. These values leave out spin–orbit coupling, which hardly changes the ground state's gap.", "Only the nearest neighbours are listed, so longer bonds may be left out.", "The remaining notes are on the crystal's structure and ground state.", "The gap in r²SCAN+rVV10 is typically 20 to 30% too narrow, by our tests."], "caution": "Some of these results are doubtful; see the notes after them.", "values": {"host_band_gap_eV": 2.17, "stable_charges": [1, -3], "further_charges_may_be_stable": true, "transition_levels": [{"charges": "+1/-3", "above_valence_band_eV": 1.46, "below_conduction_band_eV": 0.71}]}, "structure": {"cell": {"a": 7.312, "b": 10.14, "c": 6.849, "beta": 105.2}, "sites": [["Sn", "4e", 0.1234, 0.0802, 0.2743], ["Ge", "4e", 0.3177, 0.7093, 0.4966], ["S", "4e", 0.0529, 0.6769, 0.9196], ["S", "4e", 0.2225, 0.5054, 0.415], ["S", "4e", 0.4907, 0.2159, 0.6873]], "relaxed_in": "r²SCAN+rVV10", "starting_structure": "a measured one from the Crystallography Open Database"}, "ground_state": {"method": "r²SCAN+rVV10", "program": "our DFT code", "energy_above_hull_meV_per_atom": 0, "magnetic_order": "none"}, "notes_on_the_results": {"notes": ["As the Fermi level rises through the gap, the defect's charge goes from +1 to −3. (+1/−3) lies 1.46 eV above the valence-band top and 0.71 eV below the conduction-band bottom. It takes more than one electron at once (negative U), and there the charge 0 lies 0.15 eV higher, −1 lies 0.04 eV higher and −2 lies 0.35 eV higher.", "Counting from the valence-band top, the study from r²SCAN+rVV10's energies, in the same gap, has (+1/−3) at 1.34 eV.", "At a charge of +1, it has 5 S at 2.48 to 2.81 Å, where Sn had 5 S at 2.63 to 2.93 Å. At a charge of −3, it has 5 S at 2.50 to 3.02 Å, where Sn had 5 S at 2.63 to 2.93 Å (of which 1 S is now 3.22 Å away), and lies 0.5 Å off the site, and 2 S atoms have moved 0.7 to 0.8 Å off their sites.", "At a charge of −3 at least one starting structure didn't settle, or rearranged the whole cell, and is left out.", "The remaining notes are on the crystal's structure and ground state.", "Learned potentials relaxed some other structures of this formula and put them higher, and DFT didn't calculate them, so one may still be lower."], "on_the_method": {"known_error": "Twenty donors' levels were 0.13 eV from measured ones on average, but the eight deeper than 0.1 eV were 0.3 off and the worst 1.2."}}, "run_times": {"this_property": ["Our DFT code, r²SCAN single point (20 atoms, 20 k-points): 8 s on 4 vCPUs (AMD EPYC).", "Our DFT code, r²SCAN single point (20 atoms, 90 k-points): 15 s on 16 vCPUs (AMD EPYC).", "Our DFT code, r²SCAN single point with band energies, 2 runs (20 atoms, 20 k-points): 9 s (bands at 30 k-points) and 16 s (bands at 78 k-points) on 16 vCPUs (AMD EPYC).", "Our DFT code, r²SCAN single point with band energies (20 atoms, 20 k-points, bands at 10 k-points): 10 s on 4 vCPUs (AMD EPYC).", "Our DFT code, HSE06 single point with band energies (20 atoms, 24 k-points, bands at 2 k-points): 2.1 min on 32 vCPUs (AMD EPYC).", "Our DFT code, r²SCAN single point with band energies (20 atoms, 40 k-points, bands at 4 k-points): 20 s on 4 vCPUs (AMD EPYC).", "Our DFT code, r²SCAN DFPT Γ-point phonons, permittivity and Born charges with their ground state (20 atoms, 32 k-points, further k-points of its own for the field's response): 88 s on 16 vCPUs (AMD EPYC).", "Our DFT code, r²SCAN DFPT Γ-point phonons with their ground state (20 atoms, 120 k-points): 2.5 min on 16 vCPUs (AMD EPYC).", "pydefect, finite-size charge corrections, 32 runs: 2 to 5 s each on 4 vCPUs (AMD EPYC), summing to 1.8 min.", "Its runs, timed or not, include those on the perfect crystal, and the semilocal search for the defect's structures."]}}